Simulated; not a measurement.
{"formula": "LiAcAsH", "space_group": "P4/nmm", "property": "electric field gradients and quadrupole couplings", "method": {"name": "r²SCAN", "program": "dft", "known_error": "In our tests on 74 crystals, 83 quadrupole couplings of various elements lay typically 10% from the measured ones, and within 25% four times in five, though small ones can be far off."}, "notes": ["The gradients are for atoms at rest. Vzz is the tensor's principal value of largest size. A coupling is the size of eQVzz/h, for the isotope's tabulated quadrupole moment Q (Stone, IAEA, INDC(NDS)-0833, 2021).", "We haven't compared a gradient at Ac with measurement, so the known error doesn't cover it.", "Our tests had no ²H.", "The values leave out spin–orbit coupling."], "values": {"sites": {"Li": {"Vzz_1e21_V_per_m2": -0.005, "asymmetry": 0.0, "isotope": "7Li", "quadrupole_coupling_size_MHz": 0.0053, "highest_NQR_line_MHz": 0.0026}, "Ac": {"Vzz_1e21_V_per_m2": 23.0, "asymmetry": 0.0}, "As": {"Vzz_1e21_V_per_m2": 5.33, "asymmetry": 0.0, "Vzz_axis": "along c", "isotope": "75As", "quadrupole_coupling_size_MHz": 40.1, "highest_NQR_line_MHz": 20.0}, "H": {"Vzz_1e21_V_per_m2": -0.017, "asymmetry": 0.0, "isotope": "2H", "quadrupole_coupling_size_MHz": 0.0012, "highest_NQR_line_MHz": 0.0009}}}, "structure": {"origin_choice": 2, "cell": {"a": 4.25, "c": 8.583}, "sites": [["Li", "2a", 0.75, 0.25, 0], ["Ac", "2c", 0.25, 0.25, 0.3295], ["As", "2c", 0.25, 0.25, 0.8144], ["H", "2b", 0.75, 0.25, 0.5]], "relaxed_in": "r²SCAN", "starting_structure": "a calculated one from the Alexandria database"}, "ground_state": {"method": "r²SCAN", "program": "dft", "energy_above_hull_meV_per_atom": 0, "magnetic_order": "none"}, "notes_on_the_results": {"notes": ["By Löwdin's projections, As's p orbital along the axis of Vzz holds 1.38 electrons, and the two across it 1.40 each on average. These counts move charge from anions to cations, so they compare only between sites with like neighbours, and to about 0.03 electron. In our tests an imbalance of under 0.2 electron followed the gradient poorly.", "The remaining notes are on the crystal's structure and ground state.", "At its size, the gap in r²SCAN is typically 20 to 40% too narrow, by our tests, and can be under half the real one."]}, "run_times": {"this_property": ["r²SCAN single point with electric field gradients (8 atoms, 216 k-points): 12 s on 4 vCPUs (Intel Xeon).", "r²SCAN single point (8 atoms, 216 k-points): 14 s on 4 vCPUs (Intel Xeon).", "Together these used 1.7 vCPU-minutes."]}}